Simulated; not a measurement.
{"formula": "Cs2HgNbBr6", "space_group": "R-3m", "property": "Bader charges", "method": {"name": "r²SCAN+rVV10, with Bader's analysis of the density", "program": "our DFT code", "known_error": "In our tests on over 100 crystals, our DFT code's and VASP's mean charges of an element differed by 0.01 e in the median, and by about 0.3 e at most, in perchlorates, where our DFT code's match a calculation with all the electrons."}, "notes": ["A Bader charge is not an oxidation state: in a salt it's usually smaller, and in an alloy it also counts how the atoms share the space.", "Our own script averages the atoms' charges, and gives any maximum of the density on a bond between two like atoms of a non-metal or metalloid to those atoms.", "The values leave out spin–orbit coupling.", "The remaining notes are on the crystal's structure and ground state.", "Without a U, the gap in r²SCAN+rVV10 of a compound with moments on an open d shell can be several times too narrow.", "r²SCAN+rVV10 can choose the wrong magnetic order, or give one to a crystal that really has none."], "caution": "The crystal's structure or ground state is in some doubt; see the notes after the results.", "structure": {"cell": {"a": 7.508, "c": 52.114}, "sites": [["Cs", "6c", 0, 0, 0.1373], ["Cs", "6c", 0, 0, 0.3046], ["Hg", "6c", 0, 0, 0.4155], ["Nb", "3a", 0, 0, 0], ["Nb", "3b", 0, 0, 0.5], ["Br", "18h", 0.1616, 0.8384, 0.0288], ["Br", "18h", 0.162, 0.838, 0.4712]], "relaxed_in": "r²SCAN+rVV10", "starting_structure": "a calculated one from the Alexandria database"}, "values": {"mean_charges_e": {"Cs": 0.87, "Hg": 0.01, "Nb": 1.96, "Br": -0.62}, "mean_basin_volumes_Å3": {"Cs": 38.3, "Hg": 43.9, "Nb": 13.3, "Br": 37.2}}, "ground_state": {"method": "r²SCAN+rVV10", "program": "our DFT code", "energy_above_hull_meV_per_atom": 115, "magnetic_order": "ferromagnetic", "kind_of_order_is_decided_in_this_method": false}, "notes_on_the_results": {"notes": ["The basins leave out 16% of the cell, where the density is under 0.001 electrons per bohr³.", "The remaining notes are on the crystal's structure and ground state.", "The crystal's strongest bonds, judged by their lengths, formed layers before its relaxation, and now form a three-dimensional network.", "The magnetic order is undecided, since the lowest states are too close to rank with confidence. The spins lie 7.4 Å or more apart and hardly couple, so they would be paramagnetic at all but the lowest temperatures.", "A distortion to a lower symmetry strains the crystal by up to 2.1% and shifts atoms by up to 0.08 Å, which is averaged out in the structure that is given."]}, "run_times": {"this_property": ["Our DFT code, r²SCAN+rVV10 single point with Bader charges (20 atoms, 50 k-points, spin-polarised): 57 s on 16 vCPUs (Intel Xeon)."]}}